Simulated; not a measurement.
{"formula": "Gd2FeCoSi2", "space_group": "P-4m2", "property": "Mössbauer parameters", "of": {"nucleus": "57Fe"}, "method": {"name": "r²SCAN", "program": "dft", "known_error": ""}, "notes": ["The parameters are for atoms at rest. Velocities are for the γ ray of 14.41 keV. The splitting has the sign of eQVzz, for the excited level's tabulated quadrupole moment Q of +160 mb (Stone, IAEA, INDC(NDS)-0833, 2021).", "The isomer shift is against α-iron, at room temperature, from the density at the nucleus by a straight line that is fitted to the measured shifts of 37 sites. A negative field opposes the moment. The field's orbital and dipolar parts are left out. It isn't given as a value for a metal that is under two thirds Fe or has a platinum metal, since in our tests it was 8 to 20 T too small in FeNi, FePt and FeRh, so a small one can even have the wrong sign.", "Spin–orbit coupling is left out, which can move the gradients at and beside Gd. In our tests it moved some heavy elements' by next to nothing, and Bi's in Bi₂Se₃ by over half.", "The gradients are those of the magnetic state, whose order, uneven filling of the orbitals or slight distortion can give a site a gradient or an asymmetry that the structure's symmetry forbids.", "The remaining notes are on the crystal's structure and ground state.", "r²SCAN puts the magnetic metals Cr, Fe and Co too low in energy beside many of their compounds, so one that has been made can seem unstable, most of all where that element is among its competing phases.", "r²SCAN can give a metal moments that are too large, or that the real one lacks, and can choose the wrong order."], "values": {"sites": {"Fe": {"isomer_shift_mm_per_s": 0.07, "quadrupole_splitting_mm_per_s": -0.03, "Vzz_1e21_V_per_m2": -0.166, "asymmetry": 0, "Vzz_axis": "along c", "contact_hyperfine_field_T": null, "spin_moment_in_atomic_sphere_μB": 1.51}}}, "structure": {"cell": {"a": 4.029, "c": 6.643}, "sites": [["Gd", "2g", 0, 0.5, 0.3215], ["Fe", "1a", 0, 0, 0], ["Co", "1b", 0.5, 0.5, 0], ["Si", "2g", 0, 0.5, 0.8198]], "relaxed_in": "r²SCAN", "starting_structure": "a calculated one from the Open Quantum Materials Database"}, "ground_state": {"method": "r²SCAN", "program": "dft", "energy_above_hull_meV_per_atom": 59, "magnetic_order": "ferrimagnetic"}, "notes_on_the_results": {"notes": ["At Fe the calculation gives a contact hyperfine field of +0.3 T.", "By Löwdin's projections, Fe's d orbitals hold 6.94 electrons, and dxy + dx²−y² − (dxz + dyz)/2 − dz² is −0.06, with z along the axis of Vzz. These counts move charge from anions to cations, so they compare only between sites with like neighbours, and to about 0.03 electron. A positive imbalance makes Vzz more positive, but uneven p orbitals, which aren't counted, often outweigh it."]}, "run_times": {"this_property": ["r²SCAN single point with electric field gradients, 2 runs (6 atoms, spin-polarised): 43 s (1,690 k-points) and 68 s (3,600 k-points) on 16 vCPUs (AMD EPYC).", "r²SCAN single point (6 atoms, 800 k-points, spin-polarised): 71 s on 4 vCPUs (AMD EPYC).", "Together these used 34 vCPU-minutes."]}}